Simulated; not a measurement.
{"formula": "Rb4Sc3USe8", "space_group": "R-3m", "property": "band gap", "method": {"name": "HSE06, without phonons or spin–orbit coupling", "program": "dft", "known_error": "We have no test on such magnets, and in our tests on four magnetic dioxides of actinides HSE06 missed the measured gap by 0.3 eV on average."}, "notes": ["Whether the gap is direct is left open, since the calculated cell is nearly 4 copies of a smaller one, whose bands it folds together.", "HSE06 with spin–orbit coupling isn't set up here for magnets.", "Spin–orbit coupling, which is left out, splits a partly filled f shell, and may change this gap markedly.", "The remaining notes are on the crystal's structure and ground state.", "A partly filled 5f shell has several states in r²SCAN, and a calculation can end in one that is up to 0.1 eV per atom above the lowest, with another gap and another ranking of the magnetic orders.", "The ground state's moments on uranium are the spins alone, without the orbital moments that spin–orbit coupling brings. The real moments on uranium, and their order, may be quite different, or they may vanish.", "r²SCAN puts the filled 5f levels of uranium too high and the empty ones too low, which can close a gap, and then makes its magnetic order unreliable.", "r²SCAN+rVV10 can give a metal moments that are too large, or that the real one lacks, and can choose the wrong order."], "caution": "The crystal's structure or ground state is in some doubt; see the notes after the results.", "values": {"band_gap_eV": 0.68, "gap_type": null, "least_direct_gap_eV": null, "band_gap_with_spin_orbit_eV": null}, "structure": {"cell": {"a": 8.152, "c": 23.631}, "sites": [["Rb", "3a", 0, 0, 0], ["Rb", "9e", 0.5, 0, 0], ["Sc", "9d", 0.5, 0, 0.5], ["U", "3b", 0, 0, 0.5], ["Se", "6c", 0, 0, 0.2289], ["Se", "18h", 0.1591, 0.8409, 0.1024]], "relaxed_in": "r²SCAN+rVV10", "starting_structure": "a calculated one from the Alexandria database"}, "ground_state": {"method": "r²SCAN+rVV10", "program": "dft", "energy_above_hull_meV_per_atom": 17, "band_gap_eV": 0.0, "band_gap_with_spin_orbit_eV": 0.0, "magnetic_order": "ferromagnetic", "kind_of_order_is_decided_in_this_method": false}, "notes_on_the_results": {"notes": ["The structure was relaxed as a metal's, since r²SCAN+rVV10 leaves it no gap.", "The remaining notes are on the crystal's structure and ground state.", "The magnetic order is undecided, since the lowest states are too close to rank with confidence.", "The ground state's bands, in r²SCAN+rVV10, touch or overlap only slightly, and that functional can close a real gap.", "Spin–orbit coupling takes the ground state's density of states at the Fermi level from 0.07 to 0.21 per eV per atom."]}, "run_times": {"this_property": ["HSE06 single point with band energies, with its SCF unconverged, 2 runs (16 atoms, 50 k-points, bands at 5 k-points, spin-polarised): 2.5 to 4.0 min each on 32 vCPUs (Intel Xeon).", "PBEsol+U single point, 2 runs (16 atoms, 9 k-points, spin-polarised): 27 s to 3.3 min each on 4 vCPUs (Intel Xeon).", "PBEsol+U search for the lowest filling of the orbitals (16 atoms, 9 k-points, spin-polarised, light settings): 4.2 min on 4 vCPUs (Intel Xeon).", "HSE06 single point with band energies, 2 runs (16 atoms, 50 k-points, spin-polarised): 8.8 min (bands at 5 k-points) and 14 min (bands at 9 k-points) on 32 vCPUs (Intel Xeon).", "Together these used 16 vCPU-hours."]}}